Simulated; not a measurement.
{"title": "CH₃* + H* → CH₄(g), at two bonded surface atoms (Ga–CH₃ and N–H) on GaN(11-20)", "sort": "recombinative desorption", "process": "epitaxy on GaN from the vapour, or its doping, pretreatment or contamination", "equation": "CH₃* + H* → CH₄(g)", "surface": "GaN(11-20): the unreconstructed a-plane. It is clean but for the reacting site. The site is two bonded surface atoms (Ga and N), of which the first bears CH₃ and the second H. In the equation, * marks a group on the surface.", "series": [{"series": "recombinative desorption, as the face changes (reaction: CH₃* + H* → CH₄(g); crystal: GaN; cover of the other sites: none; at two bonded surface atoms (Ga–CH₃ and N–H))", "what_changes": "the face", "here": "(11-20)"}, {"series": "recombinative desorption, as the reaction changes (crystal: GaN; face: (11-20); cover of the other sites: none; site: two bonded surface atoms)", "what_changes": "the reaction", "here": "CH₃* + H* → CH₄(g), at two bonded surface atoms (Ga–CH₃ and N–H)"}, {"series": "recombinative desorption, as the crystal changes (reaction: CH₃* + H* → CH₄(g); face: (11-20); cover of the other sites: none; site: two bonded surface atoms)", "what_changes": "the crystal", "here": "GaN, at two bonded surface atoms (Ga–CH₃ and N–H)"}], "method": {"slab": "The slab has 5 atomic layers, and was built at the bulk's r²SCAN+rVV10 lattice constants. Its lowest layer is held, as is the underside's ending of H. The top's reconstruction and cover were chosen, and weren't tested against others. For this record DFT relaxed all but the 32 held atoms of the slab's 101 (Ga₄₀CH₂₀N₄₀), in a periodic cell of 11.01 by 10.35 Å at 90° (1.14 nm²) that is 22.5 Å high.", "dft": "Plane-wave PAW DFT in our DFT code, with a cutoff of 510 eV (around which the plane waves fade out), a 2×2 mesh of k-points shifted from Γ by 0.5 and 0.5 of a step, Gaussian smearing of 0.02 eV and a dipole correction. Each gas is one molecule in a box, at the same cutoff. Structures were converged on r²SCAN+rVV10's own forces, to 0.03 eV/Å unless a doubt says otherwise, by our optimiser, in which a learned potential only chooses the next point. Each energy is then a single point with a search for lower electronic states, magnetic ones included. The values in HSE06-D3(BJ), rev-vdW-DF2, RPBE and ωB97M-V are such single points on r²SCAN+rVV10's structures, and not those methods' own minima or saddles. RPBE has no dispersion term, so can put a state that dispersion binds, as it does a large adsorbed molecule, far too high.", "search": "Paths were searched with the potential PET-MAD (PET-MAD-S 1.6, learned from r²SCAN without spin), with D3(BJ) added. From 1 choice of reacting atoms it relaxed 95 poses with the bonds half made, tried to climb from 1 of them to saddles, and drove the bonds from 10 other starts, and found 11 paths, repeats included. 2 of the lowest paths were then tried in DFT. The record gives one that runs downhill from the gas if there is one, and otherwise the lowest, preferring those without side reactions. Each saddle has a negative curvature in DFT, and was followed down on both sides. A lower path, or another reaction altogether, may exist.", "zero_point_terms": "They are harmonic, from the vibrations of 11 atoms at and around the reacting bonds, with all the others held. Each is for r²SCAN+rVV10's own states, and needn't suit a method whose value is between others.", "warnings": "The optimiser's points go through the program's interface for dynamics, which can warn of a trajectory's energy whenever the search jumps to an unrelated structure. A real change of electronic state at a given structure shows against its single point, and is then listed as a doubt."}, "known_errors": ["This sort of step missed our check against measurements. Against 6 measured barriers to the desorption of H₂ from Si, Ge and diamond, and of HCl and HBr from Ge, with zero-point terms added and the lowest of our mechanisms for each, r²SCAN+rVV10 was off by 0.33 eV on average (15% of their mean size), and too high in 4. On the same structures the error was 0.34 eV (15%) in HSE06-D3(BJ), 0.43 eV (19%) in rev-vdW-DF2, 0.49 eV (21%) in RPBE. Of 8 differences over 0.3 eV between those cases, r²SCAN+rVV10 had the right sign in 8, and was off by 0.63 eV (39%) on average. Most of the references rest on desorption peaks with an assumed prefactor, and are uncertain by about 15%. The largest misses, on diamond, are each for one mechanism. ", "In 94 random steps of this kind, a second search with two to four times the tries found a path more than 0.1 eV lower, or one with no barrier, in 6, where barriers averaged 1.0 eV. Six slower ones hadn't ended, and neither search can find a mechanism that wasn't among its routes.", "On our structures, mostly of non-metals, VASP's single points repeated 133 of r²SCAN+rVV10's barriers to 0.008 eV on average (1% of their mean size), and 159 reaction energies to 0.012 eV (1%). A finer k-mesh moved such values by under 0.01 eV on average (under 1%), and by 0.17 eV at most.", "Energies are electronic ones, extrapolated to no smearing, with no zero-point, thermal or entropy terms and no spin–orbit coupling. They hold for this slab and coverage, and the slab's size wasn't varied for this case."], "reacting_bonds": {"site_and_mechanism": "the two groups join and leave", "bonds_to_form": ["C98–H97"], "bonds_to_break": ["Ga10–C98", "N7–H97"]}, "outcome": "One saddle was found on the path.", "values": [{"quantity": "barrier", "definition": "The energy of the saddle less that of the surface before the step.", "eV": {"r²SCAN+rVV10": 2.07, "HSE06-D3(BJ)": 2.13, "rev-vdW-DF2": 2.03, "RPBE": 2.04, "ωB97M-V": 2.28}, "agreement": "The slab's 4 methods with dispersion span 0.25 eV, or 12% of r²SCAN+rVV10's value.", "zero_point_term_to_add_eV": {"r²SCAN+rVV10": -0.14}}, {"quantity": "reverse barrier", "definition": "The energy of the saddle less that of the path's end.", "eV": {"r²SCAN+rVV10": 1.4, "HSE06-D3(BJ)": 1.41, "rev-vdW-DF2": 1.41, "RPBE": 1.52, "ωB97M-V": 1.55}, "agreement": "The slab's 4 methods with dispersion span 0.15 eV, or 11% of r²SCAN+rVV10's value.", "zero_point_term_to_add_eV": {"r²SCAN+rVV10": -0.12}}, {"quantity": "reaction energy", "definition": "The energy of the products apart less that of the surface before the step. It's negative where the step releases energy. The surface after is the lowest of 2 relaxed forms.", "eV": {"r²SCAN+rVV10": 0.92, "HSE06-D3(BJ)": 0.99, "rev-vdW-DF2": 0.79, "RPBE": 0.35, "ωB97M-V": 0.99}, "agreement": "The slab's 4 methods with dispersion agree on the sign, and span 0.20 eV, or 22% of r²SCAN+rVV10's value. RPBE, without dispersion, has the same sign as r²SCAN+rVV10.", "zero_point_term_to_add_eV": {"r²SCAN+rVV10": -0.07}}, {"quantity": "reaction energy before anything leaves", "definition": "The energy of the path's end less that of the surface before the step.", "eV": {"r²SCAN+rVV10": 0.67, "HSE06-D3(BJ)": 0.72, "rev-vdW-DF2": 0.62, "RPBE": 0.52, "ωB97M-V": 0.72}, "agreement": "The slab's 4 methods with dispersion agree on the sign, and span 0.10 eV, or 15% of r²SCAN+rVV10's value. RPBE, without dispersion, has the same sign as r²SCAN+rVV10.", "zero_point_term_to_add_eV": {"r²SCAN+rVV10": -0.02}}, {"quantity": "desorption energy of what leaves", "definition": "The energy of the products apart less that of the path's end. It includes the surface's relaxation afterwards, and no barrier to it was searched for.", "eV": {"r²SCAN+rVV10": 0.25, "HSE06-D3(BJ)": 0.27, "rev-vdW-DF2": 0.17, "RPBE": -0.17, "ωB97M-V": 0.26}, "agreement": "The slab's 4 methods with dispersion agree on the sign, and span 0.10 eV, or 40% of r²SCAN+rVV10's value. RPBE, without dispersion, has the opposite sign to r²SCAN+rVV10.", "zero_point_term_to_add_eV": {"r²SCAN+rVV10": -0.04}}], "rate_constants": {"about": "log₁₀ of rates in s⁻¹ over one saddle at one site, by harmonic transition-state theory. Each takes its method's energies, and r²SCAN+rVV10's quantum vibrations of the atoms that the zero-point terms cover, with those under 50 cm⁻¹ raised to that. The spread is that of the methods with dispersion. It isn't the whole error, since tunnelling, other paths, anharmonic motion and the other atoms' entropy are left out. None is given where a barrier is too low for the theory, or from a molecule that the method binds by under 3kT. They haven't been checked against measurements, and aren't rates of growth or etching.", "tables": [{"of": "From the surface before the step over the saddle.", "rates": [{"celsius": 700, "log10_per_second": {"r²SCAN+rVV10": 2.8, "HSE06-D3(BJ)": 2.5, "rev-vdW-DF2": 3.0, "RPBE": 3.0, "ωB97M-V": 1.8}, "spread_in_decades": 1.2}, {"celsius": 900, "log10_per_second": {"r²SCAN+rVV10": 4.6, "HSE06-D3(BJ)": 4.3, "rev-vdW-DF2": 4.7, "RPBE": 4.7, "ωB97M-V": 3.7}, "spread_in_decades": 1.0}, {"celsius": 1100, "log10_per_second": {"r²SCAN+rVV10": 5.8, "HSE06-D3(BJ)": 5.6, "rev-vdW-DF2": 5.9, "RPBE": 5.9, "ωB97M-V": 5.0}, "spread_in_decades": 0.9}]}]}, "states": {"about": "All of these are r²SCAN+rVV10's, unless a key names another method. An atom's number is its place in the cell, and a bonded neighbour is any atom within about 1.3 times the sum of the covalent radii, which at a saddle can be a mere contact. Energies count from the surface before the step, with any arriving gas far away. An imaginary wavenumber is from DFT's curvature along a direction that the optimiser's model gave, so its size is a lower limit. Stiff vibrations are the harmonic ones above 1300 cm⁻¹, of the atoms around the reacting bonds alone. A slab's gap and edges are those of the whole thin slab at its k-points, surface states and underside included, so they aren't the material's own. Those points omit Γ, so they can overstate even the slab's gap, and serve only to compare states. Where a molecule has no bound empty level, its LUMO is a state of its box. The dipole is the whole cell's, and is positive where its positive end is on top.", "in_order": [{"state": "the surface before the step", "is": "a minimum", "energy_eV": 0.0, "lengths_Å": {"C98–H97": 3.31, "Ga10–C98": 1.95, "N7–H97": 1.02}, "stiff_vibrations_per_cm": [1444, 1467, 3026, 3106, 3131, 3461], "bonded_neighbours_Å": {"N7": "H97 1.02, Ga5 1.89, Ga25 1.95, Ga10 2.07", "Ga10": "N12 1.89, N24 2.01, N7 2.07, C98 1.95", "H97": "N7 1.02", "C98": "H101 1.09, H99 1.09, H100 1.09, Ga10 1.95"}, "bader_charges_e": {"N7": -1.47, "Ga10": 1.56, "H97": 0.36, "C98": -0.41}, "gap_eV": {"r²SCAN+rVV10": 2.65, "HSE06-D3(BJ)": 3.51}, "band_edges_from_the_vacuum_eV": {"r²SCAN+rVV10": {"highest_filled": -5.63, "lowest_empty": -2.98}, "HSE06-D3(BJ)": {"highest_filled": -6.1, "lowest_empty": -2.6}}, "dipole_e_Å": 0.12}, {"state": "the path's start", "is": "a minimum", "energy_eV": 0.0, "lengths_Å": {"C98–H97": 3.32, "Ga10–C98": 1.96, "N7–H97": 1.02}}, {"state": "the saddle", "is": "a saddle", "energy_eV": 2.07, "lengths_Å": {"C98–H97": 1.44, "Ga10–C98": 2.15, "N7–H97": 1.37}, "angles_deg": {"Ga10–C98–H97": 55, "N7–H97–C98": 157}, "imaginary_wavenumber_per_cm": 1586, "stiff_vibrations_per_cm": [1429, 1470, 1667, 2970, 3069, 3143], "bonded_neighbours_Å": {"N7": "Ga5 1.85, Ga25 1.92, Ga10 2.00", "Ga10": "H97 1.78, N12 1.85, N24 1.93, N7 2.00, C98 2.15", "H97": "Ga10 1.78", "C98": "H100 1.09, H101 1.09, H99 1.10, Ga10 2.15"}, "bader_charges_e": {"N7": -1.59, "Ga10": 1.64, "H97": 0.36, "C98": -0.46}, "gap_eV": {"r²SCAN+rVV10": 2.96, "HSE06-D3(BJ)": 3.82}, "dipole_e_Å": 0.17}, {"state": "the path's end", "is": "a minimum", "energy_eV": 0.67, "lengths_Å": {"C98–H97": 1.09, "Ga10–C98": 2.81, "N7–H97": 2.75}, "stiff_vibrations_per_cm": [1325, 1355, 1556, 1557, 2981, 3082, 3111, 3157], "bonded_neighbours_Å": {"N7": "Ga5 1.83, Ga10 1.86, Ga25 1.91", "Ga10": "N12 1.84, N7 1.86, N24 1.93", "H97": "C98 1.09", "C98": "H100 1.09, H101 1.09, H97 1.09, H99 1.10"}, "bader_charges_e": {"N7": -1.59, "Ga10": 1.6, "H97": 0.0, "C98": -0.04}, "gap_eV": {"r²SCAN+rVV10": 3.14, "HSE06-D3(BJ)": 4.0}, "dipole_e_Å": 0.2}, {"state": "the surface after the step", "is": "a minimum", "bonded_neighbours_Å": {"N7": "Ga5 1.83, Ga10 1.85, Ga25 1.92", "Ga10": "N12 1.83, N7 1.85, N24 1.92"}, "bader_charges_e": {"N7": -1.58, "Ga10": 1.56}, "gap_eV": {"r²SCAN+rVV10": 3.13, "HSE06-D3(BJ)": 3.98}, "band_edges_from_the_vacuum_eV": {"r²SCAN+rVV10": {"highest_filled": -6.19, "lowest_empty": -3.05}, "HSE06-D3(BJ)": {"highest_filled": -6.61, "lowest_empty": -2.63}}, "dipole_e_Å": 0.05}, {"state": "the leaving gas", "is": "a molecule of CH₄", "lengths_Å": {"C98–H97": 1.09}, "bonded_neighbours_Å": {"H97": "C98 1.09", "C98": "H97 1.09, H101 1.09, H100 1.09, H99 1.09"}, "bader_charges_e": {"H97": -0.01, "C98": 0.02}, "homo_lumo_gap_eV": {"r²SCAN+rVV10": 9.74, "HSE06-D3(BJ)": 10.18}}]}, "structures": {"about": "Positions in Å of the reacting groups and the atoms that hold them, with the vacuum along +z. The slab is periodic in its plane, so two bonded atoms may be printed a cell apart. The minima and saddles are r²SCAN+rVV10's.", "the path's start": "Ga5 4.78 2.67 13.43; N7 4.60 4.54 13.63; Ga10 6.53 5.26 13.84; N12 6.42 7.13 13.63; N24 7.30 4.56 12.11; Ga25 3.66 5.22 12.05; H97 4.10 4.80 14.48; C98 7.25 4.59 15.53; H99 8.15 5.14 15.79; H100 6.51 4.74 16.33; H101 7.48 3.53 15.47", "the saddle": "Ga5 4.76 2.70 13.41; N7 4.57 4.52 13.66; Ga10 6.41 5.30 13.60; N12 6.44 7.15 13.63; N24 7.34 4.55 12.09; Ga25 3.65 5.20 12.12; H97 5.29 4.65 14.82; C98 6.45 4.69 15.66; H99 7.54 4.65 15.53; H100 6.24 5.50 16.36; H101 6.21 3.72 16.10", "the path's end": "Ga5 4.77 2.74 13.44; N7 4.57 4.54 13.65; Ga10 6.26 5.31 13.49; N12 6.43 7.14 13.66; N24 7.33 4.56 12.08; Ga25 3.66 5.19 12.10; H97 6.30 4.51 15.78; C98 7.36 4.66 15.99; H99 7.99 4.68 15.09; H100 7.49 5.60 16.52; H101 7.70 3.82 16.59"}, "run_times": ["relaxations with the learned potential PET-MAD and D3(BJ) (101 atoms): 32 s on 8 vCPUs (Intel Xeon).", "search for the step's paths with the learned potential PET-MAD and D3(BJ) (101 atoms): 1,331 s on 16 vCPUs (AMD EPYC).", "r²SCAN+rVV10 relaxation in our DFT code, with the learned potential PET-MAD choosing the steps, 3 runs (96 to 101 atoms): 74 to 76 s each on 16 vCPUs (AMD EPYC, Intel Xeon 6975P-C).", "r²SCAN+rVV10 single point in our DFT code, with a search for lower electronic states, 7 runs (96 to 101 atoms): 67 to 206 s each on 16 vCPUs (AMD EPYC, AMD EPYC 9755, Intel Xeon).", "r²SCAN+rVV10 search for saddles and their ends in our DFT code, with the learned potential PET-MAD choosing the steps (101 atoms): 770 s on 16 vCPUs (Intel Xeon).", "r²SCAN+rVV10 relaxation of a molecule in our DFT code, with the learned potential PET-MAD choosing the steps (5 atoms): 47 s on 8 vCPUs (Intel Xeon).", "r²SCAN+rVV10 single point of a molecule in our DFT code, with a search for lower electronic states (5 atoms): 53 s on 8 vCPUs (Intel Xeon).", "rev-vdW-DF2 single point of a molecule in our DFT code, with a search for lower electronic states (5 atoms): 18 s on 8 vCPUs (AMD EPYC 9755).", "RPBE single point of a molecule in our DFT code, with a search for lower electronic states (5 atoms): 9 s on 8 vCPUs (AMD EPYC 9755).", "HSE06-D3(BJ) single point of a molecule in our DFT code, with a search for lower electronic states (5 atoms): 20 s on 8 vCPUs (AMD EPYC 9755).", "ωB97M-V single point of a molecule in our DFT code, with a search for lower electronic states (5 atoms): 58 s on 8 vCPUs (AMD EPYC 9755).", "rev-vdW-DF2 single point in our DFT code, with a search for lower electronic states (101 atoms): 66 s on 16 vCPUs (AMD EPYC).", "RPBE single point in our DFT code, with a search for lower electronic states (101 atoms): 60 s on 16 vCPUs (AMD EPYC).", "HSE06-D3(BJ) single point in our DFT code, with a search for lower electronic states (101 atoms): 1,142 s on 16 vCPUs (Intel Xeon).", "ωB97M-V single point in our DFT code, with a search for lower electronic states (101 atoms): 3,217 s on 16 vCPUs (Intel Xeon).", "rev-vdW-DF2 single points on 3 structures in our DFT code, with a search for lower electronic states (101 atoms): 385 s on 16 vCPUs (AMD EPYC 9755).", "RPBE single points on 3 structures in our DFT code, with a search for lower electronic states (101 atoms): 237 s on 16 vCPUs (Intel Xeon).", "HSE06-D3(BJ) single points on 3 structures in our DFT code, with a search for lower electronic states (101 atoms): 3,404 s on 16 vCPUs (Intel Xeon).", "ωB97M-V single points on 3 structures in our DFT code, with a search for lower electronic states (101 atoms): 8,390 s on 16 vCPUs (AMD EPYC 9755).", "r²SCAN+rVV10 force constants by finite differences in our DFT code, 4 runs (96 to 101 atoms): 630 to 1,010 s each on 16 vCPUs (AMD EPYC, AMD EPYC 9755, Intel Xeon).", "r²SCAN+rVV10 force constants by finite differences in our DFT code (5 atoms): 148 s on 8 vCPUs (AMD EPYC 9755)."]}